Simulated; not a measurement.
{"formula": "FeP4O12", "space_group": "C2/c", "property": "a calculation that gave no result", "of": {"calculation": "the dielectric response"}, "method": {"name": "the dielectric response, for the crystal as relaxed in r²SCAN+U (U = 2.5 eV on Fe)", "program": "dft"}, "notes": ["The remaining notes are on the crystal's structure and ground state.", "In our tests on oxides, the gap in r²SCAN with a U missed measured ones by 0.5 eV on average, and was about as often too wide as too narrow.", "r²SCAN+U can choose the wrong magnetic order, or give one to a crystal that really has none."], "structure": {"cell": {"a": 8.321, "b": 11.791, "c": 9.202, "beta": 95.61}, "sites": [["Fe", "4e", 0, 0.1115, 0.25], ["P", "8f", 0.0466, 0.3399, 0.4688], ["P", "8f", 0.2422, 0.0435, 0.9975], ["O", "8f", 0.0789, 0.3109, 0.6249], ["O", "8f", 0.0876, 0.2481, 0.3648], ["O", "8f", 0.1296, 0.0054, 0.3785], ["O", "8f", 0.1348, 0.3777, 0.0789], ["O", "8f", 0.1429, 0.4497, 0.4222], ["O", "8f", 0.1727, 0.1095, 0.1138]], "relaxed_in": "r²SCAN+U (U = 2.5 eV on Fe)", "starting_structure": "a calculated one from the Alexandria database"}, "ground_state": {"method": "r²SCAN+U", "program": "dft", "energy_above_hull_meV_per_atom": 104, "magnetic_order": "antiferromagnetic"}, "notes_on_the_results": {"notes": ["In r²SCAN+U the gap is under 0.3 eV, so the crystal was relaxed again in PBEsol+U, with a U of 3.5 eV on Fe. Its cell is then 1.1% larger, and its gap on the k-mesh is 0.15 eV. This cell's response would need more memory than we allow.", "Perturbation theory here doesn't take r²SCAN+U with spin. So this calculation moves atoms for the vibrations and the Born charges, and takes the electronic permittivity from HSE06, or failing that from PBEsol. It also repeats the whole in PBEsol, for comparison. But where the gap on the k-mesh is under 0.3 eV, it first relaxes the crystal again, with a U or in PBEsol, and in PBEsol perturbation theory gives everything."]}, "run_times": {"this_calculation": ["PBEsol+U single point, 4 runs (68 atoms, spin-polarised): from 11 s (12 k-points) to 86 s (48 k-points) on 16 vCPUs, summing to 3.3 min.", "PBEsol+U search for the lowest filling of the orbitals (68 atoms, 4 k-points, spin-polarised, light settings): 3.5 min on 4 vCPUs (Intel Xeon).", "PBEsol+U relaxation (68 atoms, 24 k-points, spin-polarised, 10 steps): 1.8 min on 16 vCPUs (Intel Xeon).", "PBEsol+U single point with band energies, 2 runs (68 atoms, 48 k-points, spin-polarised): 48 s (bands at 35 k-points) and 2.3 min (bands at 81 k-points) on 16 vCPUs.", "PBEsol+U DFPT Γ-point phonons, permittivity and Born charges with their ground state (68 atoms, 48 k-points, spin-polarised): 14 h on 32 vCPUs (Intel Xeon).", "PBEsol+U DFPT permittivity and Born charges with their ground state, out of memory (68 atoms, 168 k-points, spin-polarised): 31 s on 32 vCPUs (Intel Xeon).", "Together these used 462 vCPU-hours."]}}